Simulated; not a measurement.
{"series": "XPS lines: the dangling bond left at site 192 in a stack of amorphous HfO₂ on monolayer MoS₂, and in stacks of the same bonding, by the sheet's metal", "what_changes": "the sheet's metal. The atom with the hole differs too, as each member says", "about": "These values are gathered from the members' own records, and the series may have further members that aren't given here. A pair of members is compared in the methods that have both. The methods disagree on it if two put it in opposite orders, each by more than any stated margin, and it's otherwise too close to tell if one is within that margin. Signs are counted likewise. A percentage is null where the mean size is within the margin. Agreement between methods doesn't show that they're right.", "quantities": [{"quantity": "the change that the defect makes in an atom's Hf 4f binding energy, in eV, with the defect in charge −1", "methods_and_checks": [{"for": ["Mo: a dangling bond on O, backed by two Hf (built at H192), 1.2 Å into the amorphous HfO₂ from interface 1: Hf70, 2.0 Å from the defect's centre, with bonds to five O and one S"], "about": "XPS binding energies by ΔSCF in VASP 6.6.1, with plane waves to 420 eV and PAW potentials, in the screened hybrid HSE06, the meta-GGA r²SCAN and the GGA PBEsol, each self-consistent. A binding energy is the total energy with one core electron taken from one atom, less the ground state's, with the atoms held. The valence electrons relax about the hole. The hole is spherical and has no spin, and the other core electrons are frozen, so there are no multiplets, spin–orbit splittings, satellites or widths. The structures were relaxed beforehand in our DFT code's HSE06 with D3(BJ). The runs have the one k-point (¼, ¼, ¼). The electron leaves the cell, and the hole's periodic images are removed by this study's own solution of Komsa and Pasquarello's model, with the layers' calculated optical permittivities. That leaves a lone hole at its nearest interface, with the thick layer on each side going on for ever, and with any layer of under 8.5 Å between them as it is. No layer has free carriers. That model has 0.9 Å of vacuum on each side of the monolayer, which best fitted the calculated potential about holes in such stacks. The defect has the lowest form that a search found near its site, from starts that were built by rule or proposed by learned potentials. It's named as it was built, and its bonds show what it became. Only a few of the added and near atoms have a hole. Most near ones were picked for a bond to an added atom or for the largest change of their potential in our DFT code, so they aren't typical. Each charge has the spin that a search for lower electronic states found in our DFT code, and keeps it with the hole. Of the charges that stayed at the defect, those given are up to three that HSE06 has lowest as the Fermi level crosses the gap of monolayer MoS₂, with the one at its top, and the neutral one of a bare O vacancy. None under −4 was tried, and those over +4 only for some impurities and added protons. The defect's own images are removed by that model too, with static permittivities, and its cell is lined up with the clean stack at the far atoms. Each binding energy is calculated as a difference from the same line in a gas. A shift uses no measured value. The valence edge of monolayer MoS₂ is the lone sheet's, at the layer's middle in the clean stack, in each functional's own bands, and a crystal's includes spin–orbit coupling. Its distance from this cell's last filled level is our DFT code's, with r²SCAN's for PBEsol. A measurement from the Fermi level is higher by that level's height over the edge. Against measurements, this study's HSE06 values (r²SCAN's at metals) were off on average by 0.32 eV (28.4%) in 55 shifts of atoms at interfaces or defects (with the right sign in 50 of the 51 of 0.3 eV or more), 0.33 eV (12.1%) in 16 shifts between layers (with the right sign in 16 of the 16 of 0.3 eV or more) and 0.42 eV (42% of a typical shift of 1 eV) in 38 lines counted from another element's or from a metal's Fermi level. Our marks are 25% with nine right signs in ten for each of the first two groups, and 0.5 eV for the third. By those, the first misses. Without GeO₂'s values, whose miss led us to change Ge's PAW file, the first group was 0.29 eV (26.6%) off, and the first misses. 49 more measured values have no calculated one. A measured peak's assignment to a bonding is itself often inferred, and some were measured on another shell, as Ga's and Ge's 3d. As a test of the frozen core, HSE06's shifts between gas molecules were set against all-electron ΔSCF in PySCF: Hf 4f was, on average over 3 shifts, 0.29 eV (21%) too large. Each value is one atom's, in one small model, and atoms of one bonding differ by a few tenths of an eV in a glass. The core is frozen but for the hole."}, {"for": ["W: a dangling bond on O, backed by two Hf (built at H192), 1.2 Å into the amorphous HfO₂ from interface 1: Hf70, 2.0 Å from the defect's centre, with bonds to five O and one S"], "about": "XPS binding energies by ΔSCF in VASP 6.6.1, with plane waves to 420 eV and PAW potentials, in the screened hybrid HSE06, the meta-GGA r²SCAN and the GGA PBEsol, each self-consistent. A binding energy is the total energy with one core electron taken from one atom, less the ground state's, with the atoms held. The valence electrons relax about the hole. The hole is spherical and has no spin, and the other core electrons are frozen, so there are no multiplets, spin–orbit splittings, satellites or widths. The structures were relaxed beforehand in our DFT code's HSE06 with D3(BJ). The runs have the one k-point (¼, ¼, ¼). The electron leaves the cell, and the hole's periodic images are removed by this study's own solution of Komsa and Pasquarello's model, with the layers' calculated optical permittivities. That leaves a lone hole at its nearest interface, with the thick layer on each side going on for ever, and with any layer of under 8.5 Å between them as it is. No layer has free carriers. That model has 0.9 Å of vacuum on each side of the monolayer, which best fitted the calculated potential about holes in such stacks. The defect has the lowest form that a search found near its site, from starts that were built by rule or proposed by learned potentials. It's named as it was built, and its bonds show what it became. Only a few of the added and near atoms have a hole. Most near ones were picked for a bond to an added atom or for the largest change of their potential in our DFT code, so they aren't typical. Each charge has the spin that a search for lower electronic states found in our DFT code, and keeps it with the hole. Of the charges that stayed at the defect, those given are up to three that HSE06 has lowest as the Fermi level crosses the gap of monolayer WS₂, with the one at its top, and the neutral one of a bare O vacancy. None under −4 was tried, and those over +4 only for some impurities and added protons. The defect's own images are removed by that model too, with static permittivities, and its cell is lined up with the clean stack at the far atoms. Each binding energy is calculated as a difference from the same line in a gas. A shift uses no measured value. The valence edge of monolayer WS₂ is the lone sheet's, at the layer's middle in the clean stack, in each functional's own bands, and a crystal's includes spin–orbit coupling. Its distance from this cell's last filled level is our DFT code's, with r²SCAN's for PBEsol. A measurement from the Fermi level is higher by that level's height over the edge. Against measurements, this study's HSE06 values (r²SCAN's at metals) were off on average by 0.32 eV (28.4%) in 55 shifts of atoms at interfaces or defects (with the right sign in 50 of the 51 of 0.3 eV or more), 0.33 eV (12.1%) in 16 shifts between layers (with the right sign in 16 of the 16 of 0.3 eV or more) and 0.42 eV (42% of a typical shift of 1 eV) in 38 lines counted from another element's or from a metal's Fermi level. Our marks are 25% with nine right signs in ten for each of the first two groups, and 0.5 eV for the third. By those, the first misses. Without GeO₂'s values, whose miss led us to change Ge's PAW file, the first group was 0.29 eV (26.6%) off, and the first misses. 49 more measured values have no calculated one. A measured peak's assignment to a bonding is itself often inferred, and some were measured on another shell, as Ga's and Ge's 3d. As a test of the frozen core, HSE06's shifts between gas molecules were set against all-electron ΔSCF in PySCF: Hf 4f was, on average over 3 shifts, 0.29 eV (21%) too large. Each value is one atom's, in one small model, and atoms of one bonding differ by a few tenths of an eV in a glass. The core is frozen but for the hole."}], "members": [{"member": "Mo: a dangling bond on O, backed by two Hf (built at H192), 1.2 Å into the amorphous HfO₂ from interface 1: Hf70, 2.0 Å from the defect's centre, with bonds to five O and one S", "HSE06": -0.72, "r²SCAN": -0.68, "PBEsol": -0.63}, {"member": "W: a dangling bond on O, backed by two Hf (built at H192), 1.2 Å into the amorphous HfO₂ from interface 1: Hf70, 2.0 Å from the defect's centre, with bonds to five O and one S", "HSE06": -0.73, "r²SCAN": -0.69, "PBEsol": -0.64}], "agreement": {"margin": 0.1, "all methods": {"on_each_member's_sign": {"agree": 2, "disagree": 0}, "on_each_pair's_order": {"agree": 0, "disagree": 0, "too_close_to_tell": 1}}, "r²SCAN against HSE06": {"on_each_member's_sign": {"agree": 2, "disagree": 0}, "on_each_pair's_order": {"agree": 0, "disagree": 0, "too_close_to_tell": 1}, "mean_difference": 0.04, "mean_absolute_difference_as_percent_of_the_mean_size": 5.5, "mean_absolute_difference_in_changes_between_members_as_percent_of_their_mean_size": null}, "PBEsol against HSE06": {"on_each_member's_sign": {"agree": 2, "disagree": 0}, "on_each_pair's_order": {"agree": 0, "disagree": 0, "too_close_to_tell": 1}, "mean_difference": 0.09, "mean_absolute_difference_as_percent_of_the_mean_size": 12.4, "mean_absolute_difference_in_changes_between_members_as_percent_of_their_mean_size": null}}}, {"quantity": "the change that the defect makes in an atom's O 1s binding energy, in eV, with the defect in charge −1", "methods_and_checks": [{"for": ["Mo: a dangling bond on O, backed by two Hf (built at H192), 1.2 Å into the amorphous HfO₂ from interface 1: O137, 0.0 Å from the defect's centre, with bonds to two Hf"], "about": "XPS binding energies by ΔSCF in VASP 6.6.1, with plane waves to 420 eV and PAW potentials, in the screened hybrid HSE06, the meta-GGA r²SCAN and the GGA PBEsol, each self-consistent. A binding energy is the total energy with one core electron taken from one atom, less the ground state's, with the atoms held. The valence electrons relax about the hole. The hole is spherical and has no spin, and the other core electrons are frozen, so there are no multiplets, spin–orbit splittings, satellites or widths. The structures were relaxed beforehand in our DFT code's HSE06 with D3(BJ). The runs have the one k-point (¼, ¼, ¼). The electron leaves the cell, and the hole's periodic images are removed by this study's own solution of Komsa and Pasquarello's model, with the layers' calculated optical permittivities. That leaves a lone hole at its nearest interface, with the thick layer on each side going on for ever, and with any layer of under 8.5 Å between them as it is. No layer has free carriers. That model has 0.9 Å of vacuum on each side of the monolayer, which best fitted the calculated potential about holes in such stacks. The defect has the lowest form that a search found near its site, from starts that were built by rule or proposed by learned potentials. It's named as it was built, and its bonds show what it became. Only a few of the added and near atoms have a hole. Most near ones were picked for a bond to an added atom or for the largest change of their potential in our DFT code, so they aren't typical. Each charge has the spin that a search for lower electronic states found in our DFT code, and keeps it with the hole. Of the charges that stayed at the defect, those given are up to three that HSE06 has lowest as the Fermi level crosses the gap of monolayer MoS₂, with the one at its top, and the neutral one of a bare O vacancy. None under −4 was tried, and those over +4 only for some impurities and added protons. The defect's own images are removed by that model too, with static permittivities, and its cell is lined up with the clean stack at the far atoms. Each binding energy is calculated as a difference from the same line in a gas, and put on an absolute scale by the measured O 1s at 539.9 eV in H₂O (as given in Huang, J. Chem. Theory Comput., 20, 7990, 2024). A shift uses no measured value. The valence edge of monolayer MoS₂ is the lone sheet's, at the layer's middle in the clean stack, in each functional's own bands, and a crystal's includes spin–orbit coupling. Its distance from this cell's last filled level is our DFT code's, with r²SCAN's for PBEsol. A measurement from the Fermi level is higher by that level's height over the edge. Against measurements, this study's HSE06 values (r²SCAN's at metals) were off on average by 0.32 eV (28.4%) in 55 shifts of atoms at interfaces or defects (with the right sign in 50 of the 51 of 0.3 eV or more), 0.33 eV (12.1%) in 16 shifts between layers (with the right sign in 16 of the 16 of 0.3 eV or more) and 0.42 eV (42% of a typical shift of 1 eV) in 38 lines counted from another element's or from a metal's Fermi level. Our marks are 25% with nine right signs in ten for each of the first two groups, and 0.5 eV for the third. By those, the first misses. Without GeO₂'s values, whose miss led us to change Ge's PAW file, the first group was 0.29 eV (26.6%) off, and the first misses. 49 more measured values have no calculated one. A measured peak's assignment to a bonding is itself often inferred, and some were measured on another shell, as Ga's and Ge's 3d. Of the shifts in the first two groups, O's 12 were 0.50 eV (32.1%) off. As a test of the frozen core, HSE06's shifts between gas molecules were set against all-electron ΔSCF in PySCF: O 1s was, on average over 15 shifts, 0.02 eV (1%) off. Each value is one atom's, in one small model, and atoms of one bonding differ by a few tenths of an eV in a glass. The core is frozen but for the hole."}, {"for": ["W: a dangling bond on O, backed by two Hf (built at H192), 1.2 Å into the amorphous HfO₂ from interface 1: O137, 0.0 Å from the defect's centre, with bonds to two Hf"], "about": "XPS binding energies by ΔSCF in VASP 6.6.1, with plane waves to 420 eV and PAW potentials, in the screened hybrid HSE06, the meta-GGA r²SCAN and the GGA PBEsol, each self-consistent. A binding energy is the total energy with one core electron taken from one atom, less the ground state's, with the atoms held. The valence electrons relax about the hole. The hole is spherical and has no spin, and the other core electrons are frozen, so there are no multiplets, spin–orbit splittings, satellites or widths. The structures were relaxed beforehand in our DFT code's HSE06 with D3(BJ). The runs have the one k-point (¼, ¼, ¼). The electron leaves the cell, and the hole's periodic images are removed by this study's own solution of Komsa and Pasquarello's model, with the layers' calculated optical permittivities. That leaves a lone hole at its nearest interface, with the thick layer on each side going on for ever, and with any layer of under 8.5 Å between them as it is. No layer has free carriers. That model has 0.9 Å of vacuum on each side of the monolayer, which best fitted the calculated potential about holes in such stacks. The defect has the lowest form that a search found near its site, from starts that were built by rule or proposed by learned potentials. It's named as it was built, and its bonds show what it became. Only a few of the added and near atoms have a hole. Most near ones were picked for a bond to an added atom or for the largest change of their potential in our DFT code, so they aren't typical. Each charge has the spin that a search for lower electronic states found in our DFT code, and keeps it with the hole. Of the charges that stayed at the defect, those given are up to three that HSE06 has lowest as the Fermi level crosses the gap of monolayer WS₂, with the one at its top, and the neutral one of a bare O vacancy. None under −4 was tried, and those over +4 only for some impurities and added protons. The defect's own images are removed by that model too, with static permittivities, and its cell is lined up with the clean stack at the far atoms. Each binding energy is calculated as a difference from the same line in a gas, and put on an absolute scale by the measured O 1s at 539.9 eV in H₂O (as given in Huang, J. Chem. Theory Comput., 20, 7990, 2024). A shift uses no measured value. The valence edge of monolayer WS₂ is the lone sheet's, at the layer's middle in the clean stack, in each functional's own bands, and a crystal's includes spin–orbit coupling. Its distance from this cell's last filled level is our DFT code's, with r²SCAN's for PBEsol. A measurement from the Fermi level is higher by that level's height over the edge. Against measurements, this study's HSE06 values (r²SCAN's at metals) were off on average by 0.32 eV (28.4%) in 55 shifts of atoms at interfaces or defects (with the right sign in 50 of the 51 of 0.3 eV or more), 0.33 eV (12.1%) in 16 shifts between layers (with the right sign in 16 of the 16 of 0.3 eV or more) and 0.42 eV (42% of a typical shift of 1 eV) in 38 lines counted from another element's or from a metal's Fermi level. Our marks are 25% with nine right signs in ten for each of the first two groups, and 0.5 eV for the third. By those, the first misses. Without GeO₂'s values, whose miss led us to change Ge's PAW file, the first group was 0.29 eV (26.6%) off, and the first misses. 49 more measured values have no calculated one. A measured peak's assignment to a bonding is itself often inferred, and some were measured on another shell, as Ga's and Ge's 3d. Of the shifts in the first two groups, O's 12 were 0.50 eV (32.1%) off. As a test of the frozen core, HSE06's shifts between gas molecules were set against all-electron ΔSCF in PySCF: O 1s was, on average over 15 shifts, 0.02 eV (1%) off. Each value is one atom's, in one small model, and atoms of one bonding differ by a few tenths of an eV in a glass. The core is frozen but for the hole."}], "members": [{"member": "Mo: a dangling bond on O, backed by two Hf (built at H192), 1.2 Å into the amorphous HfO₂ from interface 1: O137, 0.0 Å from the defect's centre, with bonds to two Hf", "HSE06": -2.68, "r²SCAN": -2.62, "PBEsol": -2.42}, {"member": "W: a dangling bond on O, backed by two Hf (built at H192), 1.2 Å into the amorphous HfO₂ from interface 1: O137, 0.0 Å from the defect's centre, with bonds to two Hf", "HSE06": -2.7, "r²SCAN": -2.64, "PBEsol": -2.45}], "agreement": {"margin": 0.1, "all methods": {"on_each_member's_sign": {"agree": 2, "disagree": 0}, "on_each_pair's_order": {"agree": 0, "disagree": 0, "too_close_to_tell": 1}}, "r²SCAN against HSE06": {"on_each_member's_sign": {"agree": 2, "disagree": 0}, "on_each_pair's_order": {"agree": 0, "disagree": 0, "too_close_to_tell": 1}, "mean_difference": 0.06, "mean_absolute_difference_as_percent_of_the_mean_size": 2.2, "mean_absolute_difference_in_changes_between_members_as_percent_of_their_mean_size": null}, "PBEsol against HSE06": {"on_each_member's_sign": {"agree": 2, "disagree": 0}, "on_each_pair's_order": {"agree": 0, "disagree": 0, "too_close_to_tell": 1}, "mean_difference": 0.255, "mean_absolute_difference_as_percent_of_the_mean_size": 9.5, "mean_absolute_difference_in_changes_between_members_as_percent_of_their_mean_size": null}}}]}